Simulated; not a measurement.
{"capacitor": "A film of polar (Pca2₁) Hf₀.₅Zr₀.₅O₂ (001), 4 cation planes thick, at the polar bulk's lattice, between RuAl(110) electrodes", "model": "It's a periodic stack at 0 K, which starts as one domain with abrupt, coherent interfaces, though the search may move their outermost anions. One slab of the electrode joins the film's top to the next image's bottom, which shorts the capacitor. The cell's area is 79.2 Å², each plane has 6 of the film's cations, and the electrodes are strained onto it. The alloy is one ordered arrangement, with the same composition in every layer, so its gap can differ from a random alloy's. Unless a change is named, the film starts stoichiometric, with each face ending in half of a plane of O, one for each outermost cation. Polarisation is counted from the cubic fluorite's, with every O kept between its two planes of cations.", "method": "Plane-wave PAW DFT in VASP 6.6.1 at 520 eV, with 2 irreducible k-points, Gaussian smearing of 0.15 eV and no spin. For each face the learned potential PET-MAD proposed structures, from a basin-hopping search of the registry and the outermost atoms' places, at one orientation of the electrode. Where it found several low ones, they were ranked by three DFT steps each, in a film of 6 cation planes whose middle was held as in the bulk. The whole stack's atoms and its third cell vector were then relaxed in r²SCAN+rVV10, with PET-MAD proposing the steps. Every other method is a single point on that structure. A barrier is the distance from the Fermi level to the film's band edge, extrapolated to its outermost cations along the straight line of the electrostatic potential at its middle's atoms, whose slope is the field. In a polar (001) fluorite that line is fitted with a tail from each face, which falls to 31% a plane, so its field is the one that the middle would have without the faces' distortions. r²SCAN+rVV10's edges are those of a crystal that repeats the film's middle, on a Γ-centred mesh and without spin–orbit coupling. Each other method's edges are those, moved by its difference from r²SCAN+rVV10 in the bulk. r²SCAN+rVV10, PBEsol, LDA and RPBE, whose gaps are too small, are each self-consistent in the whole stack. The values with HSE06's edges keep r²SCAN+rVV10's potential and Fermi level in the stack. The polarisation is the Berry phase of the crystal that repeats the middle, and the displacement field adds the electrons' response to the film's field, by PBEsol's optical permittivity. A layer's offset is null where it lacks a fifth or more of the bulk's anions. A contact is a pair within 1.2 times the sum of its covalent radii, and isn't a bond where anions lie between two metals.", "known_errors": "These ideal interfaces miss our marks against measured ones, which are rough, oxidised and full of defects. Our 52 barriers with HSE06's edges are a mean of 0.6 eV (28%) off, counting three that we couldn't calculate as wholly wrong, and their changes between electrodes 0.47 eV (94%), with 71% of signs right. In GaN the Fermi level always came out too near the valence band, by up to 1.2 eV. In our own tests, HSE06 in the whole stack differed from its edges alone by a mean of 0.15 eV, and by up to 0.7 (25%). An electrode twice as thick moved two stacks' barriers by up to 0.07 eV (3%), and Quantum ESPRESSO matched VASP's PBEsol barriers to a mean of 0.01 eV (under 1%). The barriers' changes on switching also miss our mark. Eight are a mean of 0.7 eV (130%) from measured ones, which is worse than guessing no change. SrRuO₃'s screening length on BaTiO₃ is 2.1 and 3.4 times two measured ones. An electrode twice as thick moved two stacks' changes by 0.05 eV (14 and 10%). Faces of nearly the same energy can have very different barriers, and the search can miss a lower one. Between HfO₂, Hf₀.₅Zr₀.₅O₂ and ZrO₂ on one electrode, beyond the usual shift between those films, 30% of the barriers differed by over 0.25 eV (14% of their mean), and the worst by 2.5 eV, which can reverse the change on switching. So such a difference may come from the face that was found, and not from the film or electrode.", "numerical_checks": "The relaxation took 5 DFT points, and left a largest force of 0.021 eV/Å. A single point with spin ended with moments of up to 0.45 µB, on Ru, and an energy 0.023 eV a cell lower.", "doubts": ["Some of these results are doubtful; see the notes after them."], "the_film's_bulk": {"lattice": "stress-free", "atoms_in_its_cell": 12, "that_cell's_r²SCAN+rVV10_edges_A": [5.245, 5.035, 5.057], "angles_deg": [90.0, 90.0, 90.0], "gaps_eV": {"r²SCAN+rVV10": 4.59, "PBEsol": 4.03, "LDA": 3.97, "RPBE": 4.14, "TASK": 5.33, "HSE06": 5.75}, "the_polar_phase's_r²SCAN+rVV10_polarisation_across_the_film_uC_per_cm2": 54.7, "its_PBEsol_optical_permittivity": 5.22}, "the_electrodes": {"crystal": "CsCl-type RuAl", "face": "RuAl(110)", "r²SCAN+rVV10_bulk_a_b_c_A": [2.981, 2.981, 2.981], "principal_strains_to_fit_the_film_percent": [3.4, 1.6], "atomic_planes": 5, "atoms_in_its_first_plane": {"Al": 6, "Ru": 6}}, "polarised_upwards": {"outcome": "It stays polar, with 102% of the bulk's polarisation across its middle.", "between_the_outermost_cation_planes_A": 7.44, "r²SCAN+rVV10_in_the_middle": {"upward_polarisation_of_its_structure_at_no_field_uC_per_cm2": 55.8, "strain_across_the_film_percent": -0.5}, "r²SCAN+rVV10_cation_planes_from_the_bottom": {"height_A": [0.0, 2.5, 5.03, 7.44], "cations'_offset_above_their_layer's_anions_A": [null, 0.28, 0.3, null], "that_offset_in_the_bulk_A": [0.29, 0.29, 0.29, 0.29], "states_at_the_Fermi_level_per_eV_and_cation": [0.062, 0.0036, 0.0047, 0.091], "cations'_mean_Bader_charge_e": [2.5, 2.67, 2.66, 2.34]}, "r²SCAN+rVV10_interfaces": {"bottom": {"outermost_cations_to_the_electrode's_first_plane_A": 2.72, "that_plane's_buckling_A": 0.31, "outermost_non-metals'_heights_beyond_those_cations_A": {"O": [1.17, 1.19, 1.2, 1.36, 1.39, 1.6]}, "contacts_from_the_film_to_the_electrode": [{"pair": "O–Al", "per_nm2": 7.6, "shortest_and_mean_A": [1.82, 1.87]}, {"pair": "O–Ru", "per_nm2": 11.4, "shortest_and_mean_A": [2.13, 2.22]}, {"pair": "Zr–Ru", "per_nm2": 6.3, "shortest_and_mean_A": [2.72, 3.27]}, {"pair": "Hf–Ru", "per_nm2": 6.3, "shortest_and_mean_A": [2.76, 3.32]}, {"pair": "Zr–Al", "per_nm2": 2.5, "shortest_and_mean_A": [2.97, 2.98]}, {"pair": "Hf–Al", "per_nm2": 5.0, "shortest_and_mean_A": [3.06, 3.23]}], "Bader_charge_of_the_electrode's_nearer_half_e_per_nm2": 3.93, "outermost_non-metals'_mean_Bader_charges_e": {"O": -1.39}, "search": "PET-MAD relaxed 192 structures, and DFT tried 4. In J/m² over the chosen one they had 0.02, 0.00, 0.06, 0.20 in r²SCAN+rVV10, roughly, and -0.03, 0.00, 0.01, 0.13 on PET-MAD."}, "top": {"outermost_cations_to_the_electrode's_first_plane_A": 2.42, "that_plane's_buckling_A": 0.53, "outermost_non-metals'_heights_beyond_those_cations_A": {"O": [0.07, 0.15, 0.72, 0.73, 0.75, 0.9]}, "contacts_from_the_film_to_the_electrode": [{"pair": "O–Al", "per_nm2": 5.0, "shortest_and_mean_A": [1.83, 1.91]}, {"pair": "O–Ru", "per_nm2": 7.6, "shortest_and_mean_A": [2.17, 2.33]}, {"pair": "Zr–Ru", "per_nm2": 7.6, "shortest_and_mean_A": [2.49, 3.02]}, {"pair": "Hf–Ru", "per_nm2": 7.6, "shortest_and_mean_A": [2.59, 3.11]}, {"pair": "Zr–Al", "per_nm2": 6.3, "shortest_and_mean_A": [2.79, 3.04]}, {"pair": "Hf–Al", "per_nm2": 6.3, "shortest_and_mean_A": [2.81, 3.18]}], "the_film_is_reconstructed_here": "Its atoms under the outermost cations lie up to 0.7 Å from the bulk's sites.", "Bader_charge_of_the_electrode's_nearer_half_e_per_nm2": 0.57, "outermost_non-metals'_mean_Bader_charges_e": {"O": -1.38}, "search": "PET-MAD relaxed 192 structures, and DFT tried 4. In J/m² over the chosen one they had 0.00, 0.00, 0.08, 0.04 in r²SCAN+rVV10, roughly, and 0.00, 0.00, 0.03, 0.04 on PET-MAD."}}, "r²SCAN+rVV10_structure": {"formula": "O48Hf12Zr12Al30Ru30", "cell_A": [[5.245, 0.0, 0.0], [0.005, 15.105, 0.0], [-2.181, 1.69, 20.827]], "only_these_atoms_are_printed": "those from 0.7 Å inside the outermost cations' planes to 3.7 Å outside", "atoms_x_y_z_A": "Al 5.09 0.44 -2.93; Al 1.72 2.68 -2.88; Al 3.69 12.91 -2.74; Ru 4.12 10.40 -2.73; Ru 1.05 12.83 -2.72; Ru 2.50 7.93 -2.69; Ru 0.65 5.25 -2.69; Ru 2.55 0.22 -2.68; Al 5.20 7.66 -2.67; Al 1.48 10.38 -2.67; Al 3.24 5.37 -2.62; Ru 4.31 2.88 -2.62; O 0.81 14.75 -1.60; O 4.18 8.53 -1.39; O 0.91 3.43 -1.36; O 3.56 14.00 -1.20; O 1.53 9.23 -1.19; O 3.43 4.18 -1.17; Hf 5.14 4.95 -0.05; Zr 2.51 2.64 -0.02; Zr 2.46 12.59 -0.02; Hf 5.11 9.93 -0.01; Zr 2.48 7.67 0.02; Hf 5.01 15.02 0.09; O 0.70 11.66 0.62; O 3.37 10.94 0.62; O 0.78 6.65 0.67; Hf 0.01 2.31 7.24; Hf 0.18 12.63 7.35; Zr 2.77 10.13 7.44; Zr 2.57 14.99 7.45; Hf 0.09 7.66 7.50; O 4.76 10.68 7.51; O 2.11 12.03 7.60; Zr 2.63 5.03 7.68; O 4.62 5.76 8.16; O 1.86 1.76 8.17; O 1.91 6.93 8.20; O 0.60 14.48 8.35; Ru 0.31 9.57 9.62; Ru 3.94 14.58 9.65; Al 2.96 1.88 9.72; Al 4.88 4.58 9.74; Ru 2.12 11.90 9.76; Ru 3.82 6.99 9.79; Ru 0.28 2.16 9.82; Al 1.27 7.12 9.99; Al 1.35 14.36 10.01; Ru 2.24 4.42 10.06; Al 4.70 12.02 10.13; Al 2.97 9.51 10.15"}}, "notes_on_the_results": {"doubts": ["The film is too thin to have a bulk-like middle, so no barrier or field is given, and its polarisation is rough."]}, "run_times": ["r²SCAN+rVV10 relaxation of the film's bulk crystal in VASP (12 atoms): 974 s on 32 vCPUs (AMD EPYC).", "r²SCAN+rVV10, PBEsol, LDA, RPBE, TASK band edges of the film's bulk crystal in VASP (12 atoms): 110 s on 32 vCPUs (AMD EPYC).", "HSE06 band edges of the film's bulk crystal in VASP (12 atoms): 2,856 s on 32 vCPUs (AMD EPYC).", "r²SCAN+rVV10 Berry phases and PBEsol optical permittivity of the film's bulk crystal in VASP (12 atoms): 1,084 s on 32 vCPUs (AMD EPYC).", "r²SCAN+rVV10 relaxation of an electrode's bulk crystal in VASP (2 atoms): 301 s on 16 vCPUs (AMD EPYC).", "search for an interface's structure with the learned potential PET-MAD, 2 runs (132 atoms): 756 to 844 s each on 32 vCPUs (AMD EPYC).", "first relaxation of a capacitor with the learned potential PET-MAD, 8 runs (132 to 168 atoms): 19 to 46 s each on 8 vCPUs (AMD EPYC, Intel Xeon).", "r²SCAN+rVV10 relaxation of a capacitor in VASP, with steps from PET-MAD, 8 runs (132 to 168 atoms): 1,566 to 3,026 s each on 32 vCPUs (AMD EPYC).", "r²SCAN+rVV10 single point of a capacitor in VASP, with Bader charges by critic2 (132 atoms): 573 s on 32 vCPUs (AMD EPYC).", "PBEsol, LDA, RPBE single points of a capacitor in VASP (132 atoms): 415 s on 32 vCPUs (AMD EPYC).", "PBEsol single point of a capacitor in VASP (132 atoms): 474 s on 32 vCPUs (Intel Xeon).", "r²SCAN+rVV10 single point of a capacitor with spin in VASP (132 atoms): 923 s on 32 vCPUs (AMD EPYC).", "TASK single point of a capacitor in VASP (132 atoms): 287 s on 32 vCPUs (Intel Xeon).", "r²SCAN+rVV10 band edges and Berry phase of a crystal that repeats the film's middle in VASP (12 atoms): 80 s on 32 vCPUs (AMD EPYC)."]}